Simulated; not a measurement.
{"formula": "C4H12I4PtS2", "space_group": "P2_1/c", "property": "orbital make-up of the electronic states", "method": {"name": "r²SCAN+rVV10, with Löwdin's projections of the states", "program": "our DFT code", "known_error": "In our tests on 61 crystals, our DFT code and VASP agreed within 0.05 eV on a centre and 1 point on a share nine times in ten, but another choice of orbitals often changes a share by 10 to 60% of itself, and typically moves a centre by 0.1 eV, or by 0.3 for an early metal's d and 0.7 for a metal's p."}, "notes": ["Our DFT code projects the states on free atoms' orbitals, made orthogonal by Löwdin's method, and our own script averages over energy, so counts and shares are approximate.", "A shell's centre is the mean energy of the middle 80% of its filled states, over all its element's atoms, and its marks are the means around their 10% and 90% points. Its count includes its share of the bonds, so a formally empty shell has one too.", "Energies are from the valence-band top, and states are counted down to −12 eV, or −17 for C 2p, S 3p and I 5p. A shell may have gaps between its marks, so its centre is a mean and needn't be a level. Weight in a distant band can pull a mark far out, and the centre too.", "The shares of the highest filled and the lowest empty state are means over any states that are degenerate with them. Those within 0.3 eV can differ, since a flatter band nearby can outweigh that state.", "The rest of the states lies in shells that aren't named, such as most elements' outer s, or in no orbital, as between the atoms. Most metals' empty p shells aren't projected on, so their neighbours' counts and shares take in part of that weight.", "These states are calculated without spin–orbit coupling, which would split I 5p and Pt 5d."], "caution": "The crystal's structure or ground state is in some doubt; see the notes after the results.", "structure": {"cell": {"a": 7.5, "b": 7.318, "c": 13.433, "beta": 110.04}, "sites": [["Pt", "2a", 0, 0, 0], ["C", "4e", 0.2775, 0.2251, 0.4052], ["C", "4e", 0.2765, 0.1156, 0.5957], ["H", "4e", 0.202, 0.2758, 0.3258], ["H", "4e", 0.2058, 0.1068, 0.654], ["H", "4e", 0.3276, 0.0865, 0.4002], ["H", "4e", 0.3116, -0.0218, 0.5765], ["H", "4e", 0.3941, 0.1847, 0.9478], ["H", "4e", 0.4018, 0.2023, 0.6233], ["S", "4e", 0.1115, 0.2048, 0.4742], ["I", "4e", 0.1529, 0.6829, 0.3714], ["I", "4e", 0.3091, 0.5819, 0.6673]], "relaxed_in": "r²SCAN+rVV10", "starting_structure": "a measured one from the Crystallography Open Database"}, "values": {"filled_shells": {"Pt 5d": {"electrons_per_atom": 8.6, "centre_eV": -3.66, "lower_mark_eV": -5.5, "upper_mark_eV": -1.3}, "C 2p": {"electrons_per_atom": 3.4, "centre_eV": null, "lower_mark_eV": null, "upper_mark_eV": -3.6}, "H 1s": {"electrons_per_atom": 0.6, "centre_eV": -5.63, "lower_mark_eV": -9.5, "upper_mark_eV": -3.4}, "S 3p": {"electrons_per_atom": 3.9, "centre_eV": null, "lower_mark_eV": null, "upper_mark_eV": -1.4}, "I 5p": {"electrons_per_atom": 5.3, "centre_eV": -1.25, "lower_mark_eV": -3.8, "upper_mark_eV": -0.2}}, "shares_within_0.3_eV_of_the_valence_band_top_percent": {"I 5p": 95, "Pt 5d": 2, "C 2p": 1, "S 3p": 1, "the rest": 1}, "shares_within_0.3_eV_of_the_conduction_band_bottom_percent": {"I 5p": 64, "Pt 5d": 28, "S 3p": 3, "C 2p": 1, "the rest": 5}, "shares_of_the_highest_filled_state_percent": {"I 5p": 96, "Pt 5d": 2, "C 2p": 1, "the rest": 1}, "shares_of_the_lowest_empty_state_percent": {"I 5p": 63, "Pt 5d": 30, "S 3p": 1, "C 2p": 1, "the rest": 5}}, "ground_state": {"method": "r²SCAN+rVV10", "program": "our DFT code", "energy_above_hull_meV_per_atom": 13, "magnetic_order": "none"}, "notes_on_the_results": {"notes": ["Part of C 2p lies far down, among the s bands, which pull its lower mark down to −8.0 eV, and can pull its centre too, which comes out at −5.51 eV, so neither is given as a value.", "Part of S 3p lies far down, among the s bands, which pull its lower mark down to −9.8 eV, and can pull its centre too, which comes out at −4.39 eV, so neither is given as a value.", "The remaining notes are on the crystal's structure and ground state.", "Its volume ends 6% smaller than in the measured structure from which it began. The calculation leaves out thermal and zero-point expansion.", "In our tests on crystals of molecules, so narrow a gap in r²SCAN+rVV10 was typically 25 to 40% narrower than HSE06's."]}, "run_times": {"this_property": ["Our DFT code, r²SCAN+rVV10 single point with density of states (46 atoms, 48 k-points, 320-point k-mesh for the density of states): 82 s on 16 vCPUs (AMD EPYC)."]}}